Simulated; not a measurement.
{"formula": "AgPdBr3", "space_group": "P-1", "property": "effective masses", "method": {"name": "r²SCAN+rVV10 without spin–orbit coupling or phonons, as the bare bands' conductivity masses, averaged over each edge's carriers at 300 K", "program": "The DFT code and BoltzTraP2 26.3.1"}, "notes": ["A carrier's mass is the harmonic mean over directions.", "The distance to the next band is the least at one k-point, among the states within 0.1 eV of the edge.", "Coordinates of k are in the reciprocal axes of the conventional cell.", "The remaining notes are on the crystal's structure and ground state.", "r²SCAN+rVV10 puts Cu's and Ag's filled d levels too high, so such a compound's gap is typically 1 to 2 eV too narrow, and can close."], "caution": "Some of these results are doubtful; see the notes after them.", "structure": {"cell": {"a": 4.625, "b": 6.986, "c": 9.143, "alpha": 112.74, "beta": 97.28, "gamma": 99.13}, "sites": [["Ag", "2i", 0.2121, 0.4221, 0.3938], ["Pd", "2i", 0.1888, 0.5143, 0.8446], ["Br", "2i", -0.0071, 0.7578, 0.0618], ["Br", "2i", 0.3597, 0.2562, 0.6239], ["Br", "2i", 0.3525, 0.8001, 0.7609]], "relaxed_in": "r²SCAN+rVV10", "starting_structure": "a calculated one from the Alexandria database"}, "values": {"electron_mass_mₑ": 3.2, "electron_masses_by_direction_mₑ": {"at 19° from [11−1]": 1.6, "at 9° from [1−1−1]": 3.5, "at 26° from the normal to the bc plane": 20}, "electron_mass_within_layers_mₑ": 4.0, "electron_density_of_states_mass_mₑ": 6.9, "effective_density_of_conduction_states_at_300_K_per_cm3": 4.6e+20, "conduction_bottom_at": "zone-boundary point k = (0.5, −0.5, 0.5)", "distance_to_the_next_conduction_band_eV": 0.15, "hole_mass_mₑ": 2.5, "hole_masses_by_direction_mₑ": {"at 15° from [101]": 1.4, "at 25° from [10−1]": 4.3, "at 12° from the normal to the ac plane": 4.5}, "hole_mass_within_layers_mₑ": 2.1, "hole_density_of_states_mass_mₑ": 4.8, "effective_density_of_valence_states_at_300_K_per_cm3": 2.6e+20, "valence_top_at": "zone-boundary point k = (0.5, 0, 0)", "distance_to_the_next_valence_band_eV": 0.07}, "ground_state": {"method": "r²SCAN+rVV10", "program": "dft", "energy_above_hull_meV_per_atom": 29, "magnetic_order": "none"}, "notes_on_the_results": {"notes": ["HSE06 puts the conduction bottom near k = (0.22, −0.35, 0.42), so the electrons' masses may differ from these.", "The gap of these bands, 1.20 eV, is well under HSE06's with spin–orbit coupling, 2.26, so their edges may be other states than the real ones, or have other shapes."], "on_the_method": {"known_error": "We have no test on bands as narrow as its electrons', whose masses depend strongly on the functional, and whose real carriers often hop as small polarons."}}, "run_times": {"this_property": ["r²SCAN+rVV10 single point with band energies, 5 runs (10 atoms, 45 k-points): from 7 s (bands at 306 k-points) to 26 s (bands at 320 k-points) on 16 vCPUs, summing to 80 s.", "BoltzTraP2, band interpolation and Boltzmann transport (10 atoms, 6 bands, 647 irreducible k-points): 12 s on 4 vCPUs (AMD EPYC).", "Together these used 22 vCPU-minutes."]}}